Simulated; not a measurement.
{"formula": "Gd2W2O9", "space_group": "Pbcn", "property": "band gap", "method": {"name": "HSE06, without phonons or spin–orbit coupling, but for the values that name the coupling", "program": "dft", "known_error": "In our tests on 25 oxides of early transition metals to which it gave 2 to 4 eV, HSE06 missed the measured gap, mostly an edge of absorption, by 0.4 eV on average, and was usually too wide."}, "notes": ["HSE06's band edges were sought on its k-mesh, at points where the ground state's bands lie at or near their edges, and where its own levels pointed to a narrower gap. So a place that symmetry doesn't fix is usually taken from those bands, and is only rough.", "That is with the moments along c, and is only an estimate, since a magnet's band edges may be other states in the two methods.", "Coordinates of k are in the reciprocal axes of the conventional cell.", "The remaining notes are on the crystal's structure and ground state.", "r²SCAN can choose the wrong magnetic order, or give one to a crystal that really has none."], "caution": "The crystal's structure or ground state is in some doubt; see the notes after the results.", "values": {"band_gap_eV": 3.75, "gap_type": "indirect", "valence_top_at": "zone-boundary point k = (0, 0, 0.5)", "conduction_bottom_at": "near k = (0, 0.14, 0)", "least_direct_gap_eV": 3.87, "least_direct_gap_at": "Γ", "band_gap_with_spin_orbit_eV": 3.68}, "structure": {"cell": {"a": 23.171, "b": 5.386, "c": 5.552}, "sites": [["Gd", "8d", 0.2, 0.2283, 0.067], ["W", "8d", 0.0751, 0.2543, 0.6383], ["O", "4c", 0, 0.657, 0.25], ["O", "8d", 0.056, 0.0637, 0.3959], ["O", "8d", 0.098, 0.465, -0.013], ["O", "8d", 0.1461, 0.1264, 0.7023], ["O", "8d", 0.2419, 0.4972, 0.3242]], "relaxed_in": "r²SCAN", "starting_structure": "a calculated one from the Materials Project"}, "ground_state": {"method": "r²SCAN", "program": "dft", "energy_above_hull_meV_per_atom": 65, "band_gap_eV": 2.77, "band_gap_with_spin_orbit_eV": 2.7, "magnetic_order": "antiferromagnetic"}, "notes_on_the_results": {"notes": ["The gap with spin–orbit coupling is HSE06's, less the 0.07 eV that the coupling takes from the gap in r²SCAN on this structure.", "The remaining notes are on the crystal's structure and ground state.", "Another structure of this formula, one from the Materials Project in space group P2_1/c, lies 65 meV per atom below the crystal."]}, "run_times": {"this_property": ["HSE06 single point with band energies (52 atoms, 12 k-points, bands at 7 k-points, spin-polarised): 5.4 min on 32 vCPUs (Intel Xeon)."]}}